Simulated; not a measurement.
{"formula": "CsEuBrCl2", "space_group": "P4/mbm", "property": "refractive index and optical absorption", "method": {"name": "r²SCAN+rVV10 by independent particles, moved to HSE06's gap, without excitons, local fields, phonons or spin–orbit coupling", "program": "dft", "known_error": "We have no test on magnets, and in our tests on 54 other crystals with direct gaps over 1.2 eV, it missed the refractive index measured below the gap by 3% on average."}, "notes": ["The onsets share the error of HSE06's gap. In our tests on three rock-salt chalcogenides of divalent europium, HSE06's gap was 1 to 1.5 eV narrower than the measured one, and we have no test on its other compounds.", "The remaining notes are on the crystal's structure and ground state.", "r²SCAN can make the volume of a compound of divalent Eu 5% too small.", "r²SCAN puts europium's filled 4f states too high, so the real gap may be much wider than r²SCAN's.", "r²SCAN+rVV10 can choose the wrong magnetic order, or give one to a crystal that really has none."], "caution": "Some of these results are doubtful; see the notes after them.", "structure": {"cell": {"a": 7.677, "c": 5.976}, "sites": [["Cs", "2c", 0, 0.5, 0.5], ["Eu", "2a", 0, 0, 0], ["Br", "2b", 0, 0, 0.5], ["Cl", "4g", 0.1799, 0.6799, 0]], "relaxed_in": "r²SCAN+rVV10", "starting_structure": "a calculated one, made by putting other elements into a structure from the Materials Project or the Crystallography Open Database and relaxing it with the learned potential PET-OMat"}, "values": {"refractive_index_at_long_wavelengths": 1.68, "electronic_permittivity": 2.82, "refractive_index_at_589_nm": 1.72, "refractive_index_at_589_nm_by_polarisation": {"across c": 1.71, "along c": 1.74}, "birefringence_at_long_wavelengths": 0.024, "birefringence_at_589_nm": 0.03, "abbe_number": 23, "onset_of_direct_absorption_at_1_per_μm_eV": 3.27, "onset_above_band_gap_eV": 0.09, "onset_of_direct_absorption_at_10_per_μm_eV": 4.4, "direct_absorption_at_589_nm_per_μm": 0, "efficiency_of_an_ideal_solar_cell_0.5_μm_thick_by_direct_absorption_percent": 2.4}, "ground_state": {"method": "r²SCAN+rVV10", "program": "dft", "energy_above_hull_meV_per_atom": 24, "magnetic_order": "ferromagnetic"}, "notes_on_the_results": {"notes": ["Every transition is moved up by 2.03 eV, which makes the least direct gap 3.19 eV, as in HSE06. That is also its band gap.", "The transition across r²SCAN+rVV10's least direct gap, at Γ, is weak: its Kane energy 2|p|²/m is 0.03 eV, as a mean over polarisations (0.00 across c and 0.09 along c). Several states lie at each end, and the Kane energy is summed over those at one end. No transition at that point up to 3.0 eV higher has a mean Kane energy of 1 eV.", "The polarisations' onsets lie close together: their spread, from where one reaches 1 per μm to where all do, is 0.03 eV.", "Up to 10 eV, the mean ε₂, smoothed by 0.1 eV, has peaks of 1.1 at 4.5 eV and 0.23 at 6.8 eV.", "Sunlight (AM1.5G) offers 1.1 mA/cm² above the band gap of 3.19 eV, of which a film 500 nm thick on a mirror, with no reflection at its front, absorbs 0.9. With only the radiative loss of a perfect absorber with that gap, a film's efficiency would be 2.4%. That is as uncertain as the absorption near the edge.", "The shift exceeds the gap that it corrects, so the strength of the absorption near the edge is uncertain. Where that absorption is strong, the index is uncertain too, even at long wavelengths. In a magnet one shift for all transitions is crude, and those within an ion's own shell, which colour many such crystals, are missing. r²SCAN+rVV10 misplaces the f levels of Eu, so the transitions from or to them are unreliable."]}, "run_times": {"this_property": ["HSE06 single point with band energies (10 atoms, 36 k-points, bands at 4 k-points, spin-polarised): 23 s on 16 vCPUs (AMD EPYC).", "r²SCAN+rVV10 single point with independent-particle optics (10 atoms, 128 k-points, 139 bands, k·p interpolation between the k-points, spin-polarised): 80 s on 4 vCPUs (AMD EPYC).", "r²SCAN+rVV10 single point with independent-particle optics (10 atoms, 128 k-points, 1 k-point for the optics, 42 empty bands, spin-polarised): 70 s on 4 vCPUs (AMD EPYC).", "Together these used 16 vCPU-minutes."]}}